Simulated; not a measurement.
{"material": "amorphous Al₀.₈Si₀.₂O₁.₆ on SiGe", "family": "amorphous insulators on silicon, germanium and other cubic channels", "design": {"channel": "SiGe", "host": "Al", "guest": "Si", "share": 0.2, "nitrogen": 0}, "what": "one periodic stack of amorphous Al₀.₈Si₀.₂O₁.₆ and SiGe(001), with two interfaces", "formula": "Al44Ge44O104Si55", "method": "A stack is periodic, with two abrupt interfaces on SiGe(001), and has no native oxide, interlayer, hydrogen or fixed charge. The insulator has just enough extra anions to take the electrons of the faces' cut bonds. The channel is an unstrained, ordered cell of eight atoms, and not a random alloy. The insulator was melted and quenched between the faces by the learned potential PET-MAD, with every mass set to 25 u, under restraints that keep the channel whole, its back bonds free of anions, the anions apart and the film unpolarised. Then r²SCAN relaxed it for up to about eight steps at one k-point, with the channel's inner planes held, and lined up the two sides by the potentials at their atoms. The insulator's edges are medians over 6 cells of the glass alone, which PET-MAD quenched and r²SCAN relaxed. They are from PBE0 with 1/ε∞ of exact exchange, in one snapshot of PET-MAD's zero-point and 300 K vibrations. The channel's edges are HSE06's at r²SCAN's lattice, with the valence edge raised as spin–orbit coupling raises r²SCAN's. The code is our DFT code, but for the channel's lattice and spin–orbit shift and the glass's ε∞, which are VASP's.", "check_against_measurements": {"summary": "This method failed its check, against internal photoemission from one group on 12 channels and photoemission from seven groups on silicon. Between channels, a change in the insulator's conduction edge over the channel's valence edge was 0.68 eV off (root mean square), where 0.5 was allowed and predicting no change gives 0.70. A change of insulator was 0.69 eV off for electrons, against 0.64, and 0.87 for holes, against 0.92. Without silica, both were about twice as far off as predicting no change. Against internal photoemission, the conduction edges of insulators other than silica lay 0.5 eV too low on silicon, on average, and 0.5 eV too high on germanium. Barriers for holes were 0.7 eV too high on average, and Al₂O₃'s and HfO₂'s on silicon 0.9 to 2.3 eV too high. Nine of the alloy channels weren't compared, SiGe among them. The channel's gap, which the barrier for electrons subtracts, is unchecked, as are the density, the permittivity and the bonds.", "properties": {}}, "caveats": ["The potential feels no long-range field, and it sets where the ions near the interface end up, and so the interface's dipole. Melting eight pairs again in r²SCAN moved their mean barriers by up to 0.7 eV, and the standard errors leave that out.", "A stack has a gap if r²SCAN gives it over 0.3 eV at its one k-point. The others are averaged in, and the mean is unsound if they are the majority.", "By our own rule, a cell is partly crystallised if its cations' strongest Bragg peak is over half a perfect crystal's. Glassy ones have 0.15 to 0.4 of it, and some lie between.", "The hybrid's gaps of these glasses can miss those of real films by about 2 eV either way. Silica's is 9.9 eV against a measured 8.9 (Afanas'ev and Stesmans, 2000)."], "this_stack": {"electron_barrier_ev": 2.345, "hole_barrier_ev": 4.31, "r2scan_gap_at_one_k_point_ev": 1.109}, "mean_of_all_stacks": {"electron_barrier_ev": 2.455, "hole_barrier_ev": 4.197, "percent_with_a_gap": 60.0}, "partly_crystallised": false, "strongest_bragg_peak_of_the_cations": 0.244, "mean_atom_of_the_channel_faces": {"bonds_to_insulator_anions": 2.062, "bonds_to_insulator_cations": 0.0, "bonds_along_the_face": 0.0, "share_with_under_four_bonds": 0.0}, "largest_force_left_ev_angstrom": 0.219, "quench_ps": 13.8, "structure_from_learned_potential": {"lattice_angstrom": [[11.106, 0.0, 0.0], [0.0, 11.106, 0.0], [0.0, 0.0, 31.956]], "sites_fractional": [["Si", 0.0255, 0.0374, 0.4333], ["Ge", 0.2576, 0.2332, 0.433], ["Si", 0.0357, 0.5088, 0.4356], ["Ge", 0.2347, 0.7288, 0.4292], ["Si", 0.5298, 0.0061, 0.4345], ["Ge", 0.7343, 0.2201, 0.437], ["Si", 0.5264, 0.5212, 0.4334], ["Ge", 0.7481, 0.7246, 0.4394], ["Si", 0.1357, 0.3742, 0.3914], ["Ge", 0.3918, 0.1144, 0.3904], ["Si", 0.1158, 0.8794, 0.3925], ["Ge", 0.3911, 0.6261, 0.3888], ["Si", 0.624, 0.3707, 0.3941], ["Ge", 0.882, 0.1282, 0.389], ["Si", 0.6366, 0.8711, 0.393], ["Ge", 0.8927, 0.6179, 0.3936], ["Si", 0.0069, 0.2555, 0.3476], ["Ge", 0.2485, 0.9987, 0.3487], ["Si", 0.0019, 0.7511, 0.3484], ["Ge", 0.2528, 0.5032, 0.3476], ["Si", 0.5056, 0.25, 0.3482], ["Ge", 0.7516, 0.0007, 0.3478], ["Si", 0.5098, 0.756, 0.3475], ["Ge", 0.7507, 0.4987, 0.3503], ["Si", 0.1223, 0.125, 0.3041], ["Ge", 0.3778, 0.375, 0.3041], ["Si", 0.1223, 0.625, 0.3041], ["Ge", 0.3778, 0.875, 0.3041], ["Si", 0.6223, 0.125, 0.3041], ["Ge", 0.8778, 0.375, 0.3041], ["Si", 0.6223, 0.625, 0.3041], ["Ge", 0.8778, 0.875, 0.3041], ["Si", 0.0027, 0.0, 0.2607], ["Ge", 0.2472, 0.25, 0.2607], ["Si", 0.0027, 0.5, 0.2607], ["Ge", 0.2472, 0.75, 0.2607], ["Si", 0.5027, 0.0, 0.2607], ["Ge", 0.7472, 0.25, 0.2607], ["Si", 0.5027, 0.5, 0.2607], ["Ge", 0.7472, 0.75, 0.2607], ["Si", 0.1223, 0.375, 0.2172], ["Ge", 0.3778, 0.125, 0.2172], ["Si", 0.1223, 0.875, 0.2172], ["Ge", 0.3778, 0.625, 0.2172], ["Si", 0.6223, 0.375, 0.2172], ["Ge", 0.8778, 0.125, 0.2172], ["Si", 0.6223, 0.875, 0.2172], ["Ge", 0.8778, 0.625, 0.2172], ["Si", 0.0027, 0.25, 0.1738], ["Ge", 0.2472, 0.0, 0.1738], ["Si", 0.0027, 0.75, 0.1738], ["Ge", 0.2472, 0.5, 0.1738], ["Si", 0.5027, 0.25, 0.1738], ["Ge", 0.7472, 0.0, 0.1738], ["Si", 0.5027, 0.75, 0.1738], ["Ge", 0.7472, 0.5, 0.1738], ["Si", 0.1223, 0.125, 0.1303], ["Ge", 0.3778, 0.375, 0.1303], ["Si", 0.1223, 0.625, 0.1303], ["Ge", 0.3778, 0.875, 0.1303], ["Si", 0.6223, 0.125, 0.1303], ["Ge", 0.8778, 0.375, 0.1303], ["Si", 0.6223, 0.625, 0.1303], ["Ge", 0.8778, 0.875, 0.1303], ["Si", 0.0002, 0.0008, 0.0843], ["Ge", 0.2476, 0.2497, 0.0868], ["Si", 0.999, 0.5039, 0.0901], ["Ge", 0.2474, 0.752, 0.0861], ["Si", 0.4977, 0.0104, 0.0873], ["Ge", 0.7432, 0.2537, 0.0854], ["Si", 0.5064, 0.5015, 0.0841], ["Ge", 0.746, 0.7494, 0.0864], ["Si", 0.118, 0.3796, 0.0489], ["Ge", 0.3876, 0.1456, 0.0403], ["Si", 0.1203, 0.8739, 0.0402], ["Ge", 0.3887, 0.6383, 0.0427], ["Si", 0.6272, 0.3811, 0.037], ["Ge", 0.8795, 0.1347, 0.0419], ["Si", 0.6196, 0.8861, 0.0468], ["Ge", 0.904, 0.6478, 0.0462], ["Si", 0.9898, 0.2799, 0.0023], ["Ge", 0.2673, 0.9973, 0.0015], ["Si", 0.0817, 0.7509, 0.9809], ["Ge", 0.2352, 0.5181, 0.0096], ["Si", 0.5234, 0.244, 0.9907], ["Ge", 0.7272, 0.0256, 0.001], ["Si", 0.483, 0.7959, 0.0016], ["Ge", 0.7937, 0.4954, 0.0036], ["O", 0.1353, 0.129, 0.4399], ["O", 0.7141, 0.8022, 0.6625], ["Si", 0.1031, 0.1142, 0.9308], ["Al", 0.9665, 0.4952, 0.8682], ["O", 0.7684, 0.8114, 0.8152], ["O", 0.5628, 0.682, 0.8854], ["O", 0.0941, 0.7527, 0.7872], ["O", 0.9371, 0.1764, 0.6275], ["Al", 0.1944, 0.6698, 0.5266], ["O", 0.5512, 0.9862, 0.6383], ["O", 0.2026, 0.2025, 0.5631], ["O", 0.5429, 0.4072, 0.5504], ["O", 0.2714, 0.775, 0.4842], ["O", 0.1243, 0.2879, 0.8017], ["Al", 0.6056, 0.1399, 0.7851], ["O", 0.6698, 0.8339, 0.5728], ["Al", 0.1403, 0.1651, 0.7649], ["Al", 0.8962, 0.1121, 0.5174], ["O", 0.5602, 0.2104, 0.7368], ["Al", 0.7333, 0.3142, 0.8698], ["O", 0.6871, 0.2031, 0.906], ["O", 0.2959, 0.1244, 0.747], ["Al", 0.5397, 0.7471, 0.5657], ["Al", 0.8845, 0.3745, 0.5131], ["Al", 0.3508, 0.5755, 0.7791], ["O", 0.4643, 0.7414, 0.6147], ["O", 0.3888, 0.5011, 0.8934], ["O", 0.28, 0.0055, 0.5108], ["Al", 0.3018, 0.1955, 0.6101], ["O", 0.7945, 0.7493, 0.4952], ["O", 0.8607, 0.8497, 0.731], ["O", 0.3125, 0.5796, 0.5411], ["O", 0.5649, 0.354, 0.6732], ["O", 0.58, 0.6254, 0.6997], ["Al", 0.0337, 0.2632, 0.8517], ["Al", 0.6293, 0.5609, 0.9162], ["O", 0.7051, 0.2185, 0.8226], ["Al", 0.0059, 0.9323, 0.7288], ["O", 0.3838, 0.1304, 0.6643], ["O", 0.2277, 0.7296, 0.6432], ["Al", 0.7654, 0.1675, 0.6275], ["O", 0.6857, 0.455, 0.8825], ["Al", 0.2225, 0.7945, 0.8157], ["O", 0.5986, 0.8131, 0.7501], ["O", 0.3013, 0.6702, 0.731], ["O", 0.6222, 0.1081, 0.4518], ["O", 0.3137, 0.2517, 0.4833], ["O", 0.4472, 0.4776, 0.4718], ["O", 0.5654, 0.7748, 0.9611], ["Si", 0.4154, 0.4427, 0.9393], ["O", 0.3731, 0.8838, 0.9848], ["Al", 0.1091, 0.8256, 0.6555], ["O", 0.0768, 0.9387, 0.6182], ["O", 0.1124, 0.4354, 0.855], ["O", 0.6093, 0.127, 0.9807], ["Si", 0.8767, 0.6691, 0.9338], ["O", 0.9663, 0.8983, 0.8512], ["O", 0.1395, 0.8596, 0.7088], ["O", 0.9903, 0.047, 0.6901], ["O", 0.8114, 0.511, 0.5384], ["Si", 0.3339, 0.0415, 0.7893], ["Si", 0.4161, 0.9872, 0.6546], ["O", 0.0105, 0.0467, 0.5547], ["O", 0.7925, 0.0064, 0.622], ["Si", 0.8339, 0.7627, 0.6858], ["Al", 0.0553, 0.8966, 0.565], ["Si", 0.3582, 0.8889, 0.5032], ["O", 0.4691, 0.073, 0.8012], ["O", 0.7746, 0.0164, 0.872], ["Al", 0.445, 0.5158, 0.5245], ["Al", 0.6592, 0.5164, 0.5626], ["O", 0.9201, 0.8069, 0.5564], ["O", 0.7314, 0.6199, 0.7622], ["O", 0.3136, 0.6687, 0.8265], ["Al", 0.7838, 0.8742, 0.5355], ["O", 0.7658, 0.9895, 0.9458], ["Al", 0.5378, 0.6284, 0.6482], ["Al", 0.0539, 0.1852, 0.5819], ["O", 0.0005, 0.0155, 0.9249], ["O", 0.0477, 0.6225, 0.5245], ["O", 0.947, 0.8252, 0.6602], ["Si", 0.1965, 0.414, 0.8136], ["Al", 0.5227, 0.276, 0.5822], ["Al", 0.731, 0.871, 0.7688], ["O", 0.3949, 0.5494, 0.6561], ["O", 0.2271, 0.0274, 0.9409], ["O", 0.856, 0.6231, 0.6894], ["O", 0.9547, 0.0186, 0.4757], ["O", 0.1501, 0.7913, 0.9394], ["O", 0.7461, 0.3811, 0.7271], ["Al", 0.8065, 0.5246, 0.7291], ["O", 0.415, 0.8319, 0.5459], ["Al", 0.2926, 0.8306, 0.7267], ["Al", 0.3079, 0.1549, 0.5259], ["O", 0.9638, 0.571, 0.9144], ["Al", 0.2415, 0.8798, 0.9096], ["O", 0.2881, 0.4486, 0.9638], ["O", 0.1847, 0.7988, 0.5622], ["Al", 0.8846, 0.7622, 0.8425], ["Si", 0.5986, 0.6657, 0.7476], ["Al", 0.318, 0.8054, 0.5982], ["Al", 0.2636, 0.6071, 0.6786], ["Al", 0.6728, 0.9033, 0.6243], ["O", 0.963, 0.1289, 0.832], ["Al", 0.9391, 0.9921, 0.6403], ["O", 0.8938, 0.3769, 0.9824], ["O", 0.3955, 0.3251, 0.6158], ["O", 0.9568, 0.5034, 0.7496], ["O", 0.9633, 0.444, 0.4725], ["O", 0.3732, 0.7951, 0.8979], ["Al", 0.8871, 0.9345, 0.9014], ["Si", 0.6595, 0.2901, 0.703], ["Al", 0.4017, 0.2056, 0.7136], ["O", 0.1908, 0.8961, 0.8565], ["Al", 0.4066, 0.6461, 0.8728], ["O", 0.5299, 0.5179, 0.9563], ["Al", 0.5277, 0.8241, 0.9111], ["O", 0.3365, 0.4297, 0.8071], ["Si", 0.6779, 0.0599, 0.9097], ["O", 0.8063, 0.2514, 0.4864], ["O", 0.2175, 0.0869, 0.8159], ["O", 0.6403, 0.575, 0.6116], ["Al", 0.9006, 0.6576, 0.529], ["O", 0.7286, 0.0322, 0.7801], ["O", 0.4221, 0.161, 0.5651], ["O", 0.7729, 0.0235, 0.5286], ["O", 0.3202, 0.9531, 0.6183], ["O", 0.0544, 0.0225, 0.7705], ["O", 0.5659, 0.6241, 0.5336], ["O", 0.9523, 0.2602, 0.5442], ["O", 0.3908, 0.91, 0.6965], ["O", 0.1573, 0.5103, 0.7756], ["O", 0.5002, 0.6032, 0.7776], ["O", 0.0778, 0.2662, 0.7216], ["O", 0.4593, 0.2997, 0.9488], ["O", 0.1217, 0.1959, 0.8902], ["Al", 0.8088, 0.0909, 0.8246], ["O", 0.1439, 0.5123, 0.6859], ["O", 0.0766, 0.2017, 0.9706], ["O", 0.1416, 0.6067, 0.4482], ["Al", 0.0275, 0.6111, 0.7831], ["O", 0.6359, 0.6109, 0.4464], ["O", 0.3064, 0.8948, 0.7794], ["Al", 0.0753, 0.0012, 0.8298], ["O", 0.7581, 0.596, 0.9519], ["O", 0.1549, 0.2004, 0.6353], ["Al", 0.4179, 0.3967, 0.6638], ["O", 0.7396, 0.1895, 0.6804], ["O", 0.5611, 0.9764, 0.903], ["O", 0.9369, 0.7535, 0.9693], ["O", 0.8402, 0.7712, 0.8983], ["Al", 0.0878, 0.4323, 0.7263], ["O", 0.8989, 0.3489, 0.8631], ["O", 0.1159, 0.6143, 0.9927], ["O", 0.9453, 0.6142, 0.8312], ["O", 0.3397, 0.3453, 0.7076], ["O", 0.4667, 0.9189, 0.4701], ["Al", 0.0435, 0.1907, 0.6726], ["O", 0.6698, 0.2408, 0.5948]]}, "structure_after_r2scan": {"lattice_angstrom": [[11.106, 0.0, 0.0], [0.0, 11.106, 0.0], [0.0, 0.0, 31.956]], "sites_fractional": [["Si", 0.0239, 0.0329, 0.436], ["Ge", 0.2535, 0.2322, 0.4329], ["Si", 0.0322, 0.5054, 0.4359], ["Ge", 0.2295, 0.7238, 0.4277], ["Si", 0.5222, 0.0055, 0.4336], ["Ge", 0.7258, 0.2186, 0.4363], ["Si", 0.5221, 0.516, 0.4317], ["Ge", 0.7395, 0.7203, 0.4374], ["Si", 0.1329, 0.3721, 0.3917], ["Ge", 0.3873, 0.1155, 0.3898], ["Si", 0.1121, 0.8753, 0.393], ["Ge", 0.3869, 0.6242, 0.3884], ["Si", 0.6218, 0.3681, 0.3929], ["Ge", 0.8786, 0.1246, 0.3913], ["Si", 0.6313, 0.8694, 0.3932], ["Ge", 0.89, 0.6175, 0.394], ["Si", 0.0036, 0.2522, 0.3482], ["Ge", 0.2456, 0.996, 0.3484], ["Si", 0.9993, 0.7493, 0.348], ["Ge", 0.2493, 0.5001, 0.347], ["Si", 0.5033, 0.2482, 0.3473], ["Ge", 0.7498, 0.9983, 0.3481], ["Si", 0.5067, 0.754, 0.347], ["Ge", 0.7494, 0.4971, 0.3497], ["Si", 0.1223, 0.125, 0.3041], ["Ge", 0.3778, 0.375, 0.3041], ["Si", 0.1223, 0.625, 0.3041], ["Ge", 0.3778, 0.875, 0.3041], ["Si", 0.6223, 0.125, 0.3041], ["Ge", 0.8778, 0.375, 0.3041], ["Si", 0.6223, 0.625, 0.3041], ["Ge", 0.8778, 0.875, 0.3041], ["Si", 0.0027, 0.0, 0.2607], ["Ge", 0.2472, 0.25, 0.2607], ["Si", 0.0027, 0.5, 0.2607], ["Ge", 0.2472, 0.75, 0.2607], ["Si", 0.5027, 0.0, 0.2607], ["Ge", 0.7472, 0.25, 0.2607], ["Si", 0.5027, 0.5, 0.2607], ["Ge", 0.7472, 0.75, 0.2607], ["Si", 0.1223, 0.375, 0.2172], ["Ge", 0.3778, 0.125, 0.2172], ["Si", 0.1223, 0.875, 0.2172], ["Ge", 0.3778, 0.625, 0.2172], ["Si", 0.6223, 0.375, 0.2172], ["Ge", 0.8778, 0.125, 0.2172], ["Si", 0.6223, 0.875, 0.2172], ["Ge", 0.8778, 0.625, 0.2172], ["Si", 0.0027, 0.25, 0.1738], ["Ge", 0.2472, 0.0, 0.1738], ["Si", 0.0027, 0.75, 0.1738], ["Ge", 0.2472, 0.5, 0.1738], ["Si", 0.5027, 0.25, 0.1738], ["Ge", 0.7472, 0.0, 0.1738], ["Si", 0.5027, 0.75, 0.1738], ["Ge", 0.7472, 0.5, 0.1738], ["Si", 0.1223, 0.125, 0.1303], ["Ge", 0.3778, 0.375, 0.1303], ["Si", 0.1223, 0.625, 0.1303], ["Ge", 0.3778, 0.875, 0.1303], ["Si", 0.6223, 0.125, 0.1303], ["Ge", 0.8778, 0.375, 0.1303], ["Si", 0.6223, 0.625, 0.1303], ["Ge", 0.8778, 0.875, 0.1303], ["Si", 0.9995, 0.9993, 0.0843], ["Ge", 0.2458, 0.2499, 0.0873], ["Si", 0.9955, 0.5058, 0.0893], ["Ge", 0.2466, 0.7509, 0.0862], ["Si", 0.4962, 0.0097, 0.0877], ["Ge", 0.7444, 0.2527, 0.085], ["Si", 0.504, 0.5023, 0.084], ["Ge", 0.7441, 0.748, 0.0869], ["Si", 0.1148, 0.3775, 0.0491], ["Ge", 0.3815, 0.1411, 0.0408], ["Si", 0.1135, 0.8657, 0.0402], ["Ge", 0.3832, 0.6357, 0.0411], ["Si", 0.6243, 0.3797, 0.0372], ["Ge", 0.8792, 0.13, 0.0404], ["Si", 0.6149, 0.881, 0.0474], ["Ge", 0.9009, 0.6517, 0.0447], ["Si", 0.9883, 0.2792, 0.0016], ["Ge", 0.2662, 0.9862, 0.0039], ["Si", 0.0731, 0.7427, 0.9813], ["Ge", 0.2283, 0.5144, 0.0088], ["Si", 0.5199, 0.2375, 0.9937], ["Ge", 0.7218, 0.0188, 0.0027], ["Si", 0.4816, 0.7908, 0.0006], ["Ge", 0.7929, 0.4929, 0.005], ["O", 0.1351, 0.124, 0.4383], ["O", 0.6976, 0.7873, 0.6557], ["Si", 0.0907, 0.0959, 0.9361], ["Al", 0.9516, 0.4703, 0.868], ["O", 0.8361, 0.8548, 0.8082], ["O", 0.5638, 0.6558, 0.8838], ["O", 0.0732, 0.7366, 0.803], ["O", 0.9194, 0.2069, 0.6264], ["Al", 0.1841, 0.6567, 0.5215], ["O", 0.5383, 0.9734, 0.6417], ["O", 0.1869, 0.1955, 0.5627], ["O", 0.5309, 0.3964, 0.5502], ["O", 0.265, 0.7712, 0.482], ["O", 0.1114, 0.2684, 0.8003], ["Al", 0.5961, 0.118, 0.7857], ["O", 0.6572, 0.8314, 0.5704], ["Al", 0.1215, 0.1498, 0.7614], ["Al", 0.8852, 0.1078, 0.5189], ["O", 0.5477, 0.1961, 0.7379], ["Al", 0.7242, 0.2796, 0.8686], ["O", 0.6799, 0.1741, 0.907], ["O", 0.2827, 0.1119, 0.7468], ["Al", 0.5289, 0.7405, 0.5638], ["Al", 0.8768, 0.3685, 0.5118], ["Al", 0.3403, 0.5623, 0.7803], ["O", 0.4539, 0.7273, 0.6124], ["O", 0.3864, 0.4787, 0.8926], ["O", 0.2627, 0.9972, 0.5122], ["Al", 0.2876, 0.1857, 0.61], ["O", 0.7849, 0.7433, 0.4936], ["O", 0.845, 0.8358, 0.7223], ["O", 0.302, 0.5677, 0.537], ["O", 0.556, 0.3439, 0.6749], ["O", 0.5694, 0.6307, 0.7007], ["Al", 0.0173, 0.2344, 0.8486], ["Al", 0.6292, 0.5345, 0.9147], ["O", 0.6959, 0.1828, 0.824], ["Al", 0.9854, 0.9285, 0.7203], ["O", 0.3679, 0.117, 0.6645], ["O", 0.2194, 0.7108, 0.6419], ["Al", 0.7587, 0.168, 0.629], ["O", 0.6806, 0.4224, 0.8828], ["Al", 0.2183, 0.7861, 0.8215], ["O", 0.5928, 0.8, 0.7593], ["O", 0.2855, 0.6564, 0.7325], ["O", 0.6131, 0.1082, 0.4513], ["O", 0.3057, 0.2459, 0.4841], ["O", 0.4453, 0.4684, 0.4701], ["O", 0.5666, 0.7596, 0.9618], ["Si", 0.4116, 0.4277, 0.9398], ["O", 0.3733, 0.8798, 0.9807], ["Al", 0.0919, 0.7948, 0.6534], ["O", 0.0783, 0.9072, 0.6159], ["O", 0.0996, 0.4085, 0.8556], ["O", 0.6068, 0.1223, 0.9847], ["Si", 0.8714, 0.6528, 0.9289], ["O", 0.9936, 0.8834, 0.869], ["O", 0.1136, 0.8324, 0.7073], ["O", 0.9725, 0.0297, 0.6775], ["O", 0.8011, 0.5035, 0.5377], ["Si", 0.3183, 0.0254, 0.788], ["Si", 0.4001, 0.9738, 0.6549], ["O", 0.9839, 0.0356, 0.5658], ["O", 0.7815, 0.0049, 0.6206], ["Si", 0.8165, 0.7455, 0.679], ["Al", 0.0522, 0.8848, 0.562], ["Si", 0.3467, 0.8853, 0.5024], ["O", 0.4542, 0.0536, 0.8003], ["O", 0.7835, 0.9874, 0.8752], ["Al", 0.4367, 0.5046, 0.5227], ["Al", 0.6485, 0.5046, 0.563], ["O", 0.91, 0.8019, 0.5544], ["O", 0.7251, 0.6162, 0.7635], ["O", 0.3091, 0.6563, 0.8276], ["Al", 0.7731, 0.8678, 0.5332], ["O", 0.7521, 0.9652, 0.9486], ["Al", 0.5315, 0.6216, 0.6482], ["Al", 0.0393, 0.1872, 0.5838], ["O", 0.9827, 0.0039, 0.9414], ["O", 0.0347, 0.6155, 0.5233], ["O", 0.9299, 0.7983, 0.6513], ["Si", 0.182, 0.3947, 0.8133], ["Al", 0.509, 0.2659, 0.5823], ["Al", 0.7354, 0.8559, 0.7655], ["O", 0.3908, 0.5388, 0.6583], ["O", 0.2203, 0.02, 0.9458], ["O", 0.8312, 0.606, 0.6865], ["O", 0.9697, 0.0187, 0.4821], ["O", 0.1592, 0.7819, 0.9438], ["O", 0.7286, 0.3731, 0.7309], ["Al", 0.7924, 0.5152, 0.7295], ["O", 0.4069, 0.8251, 0.5438], ["Al", 0.2686, 0.8162, 0.7264], ["Al", 0.2933, 0.1478, 0.526], ["O", 0.9612, 0.5512, 0.9133], ["Al", 0.2603, 0.8653, 0.9169], ["O", 0.2848, 0.4422, 0.9639], ["O", 0.1785, 0.7844, 0.5583], ["Al", 0.923, 0.7616, 0.8412], ["Si", 0.5881, 0.6559, 0.7498], ["Al", 0.3062, 0.7917, 0.5966], ["Al", 0.2563, 0.5929, 0.6789], ["Al", 0.66, 0.9021, 0.6217], ["O", 0.9574, 0.0958, 0.8297], ["Al", 0.9325, 0.9652, 0.6281], ["O", 0.8891, 0.3742, 0.9831], ["O", 0.3832, 0.3147, 0.6166], ["O", 0.9447, 0.4987, 0.7477], ["O", 0.9581, 0.4371, 0.4717], ["O", 0.3779, 0.7662, 0.9015], ["Al", 0.8875, 0.9069, 0.9123], ["Si", 0.6471, 0.2785, 0.7057], ["Al", 0.3893, 0.1921, 0.7141], ["O", 0.2144, 0.8915, 0.8634], ["Al", 0.4044, 0.6246, 0.8732], ["O", 0.5274, 0.5033, 0.9553], ["Al", 0.534, 0.7962, 0.9104], ["O", 0.3216, 0.4157, 0.8069], ["Si", 0.6774, 0.0311, 0.908], ["O", 0.7945, 0.2484, 0.4863], ["O", 0.1997, 0.0657, 0.8141], ["O", 0.6312, 0.5576, 0.6127], ["Al", 0.8882, 0.6507, 0.5277], ["O", 0.7133, 0.0124, 0.7759], ["O", 0.4067, 0.1519, 0.5656], ["O", 0.7624, 0.0159, 0.5242], ["O", 0.3133, 0.9389, 0.6164], ["O", 0.0332, 0.0244, 0.7573], ["O", 0.5571, 0.6132, 0.5341], ["O", 0.9445, 0.2515, 0.5421], ["O", 0.3675, 0.8952, 0.6962], ["O", 0.1403, 0.4943, 0.7766], ["O", 0.4913, 0.5833, 0.7774], ["O", 0.06, 0.2585, 0.7186], ["O", 0.4532, 0.2862, 0.9512], ["O", 0.1014, 0.1379, 0.8867], ["Al", 0.8119, 0.0285, 0.8215], ["O", 0.1331, 0.503, 0.6853], ["O", 0.0732, 0.2139, 0.9654], ["O", 0.1397, 0.6022, 0.4508], ["Al", 0.0137, 0.5935, 0.7858], ["O", 0.6295, 0.6067, 0.4463], ["O", 0.2864, 0.8776, 0.779], ["Al", 0.0894, 0.0025, 0.85], ["O", 0.7555, 0.582, 0.9497], ["O", 0.1401, 0.1858, 0.6347], ["Al", 0.4101, 0.385, 0.6646], ["O", 0.7309, 0.1825, 0.6824], ["O", 0.5607, 0.948, 0.8998], ["O", 0.9351, 0.7547, 0.9592], ["O", 0.8316, 0.7484, 0.8922], ["Al", 0.0725, 0.4218, 0.7247], ["O", 0.8896, 0.3208, 0.8631], ["O", 0.1029, 0.6025, 0.9907], ["O", 0.9262, 0.5913, 0.8318], ["O", 0.3298, 0.3329, 0.7077], ["O", 0.453, 0.9237, 0.4694], ["Al", 0.0214, 0.182, 0.6699], ["O", 0.6544, 0.2304, 0.5964]]}, "definitions": "The barrier for holes is the channel's valence edge less the insulator's, and that for electrons is the insulator's conduction edge less the channel's. By our own rule, the glass's valence edge passes over one filled level for every 20 anions, which in oxides usually puts it 0.2 to 0.7 eV under the highest, and with nitrogen can put it further. Its conduction edge passes over up to as many empty levels that are spread over fewer than ten atoms.", "run_times": ["r²SCAN and HSE06 on the channel's crystal in our DFT code (8 atoms): 40 s on 16 vCPUs (AMD EPYC).", "melt, quench and vibrations of the glass with PET-MAD, 6 runs (117 atoms): 1,820 to 1,961 s each on 4 vCPUs (AMD EPYC).", "r²SCAN relaxation of the glass in our DFT code, 6 runs (117 atoms): 81 to 266 s each on 16 vCPUs (AMD EPYC).", "levels of the glass in our DFT code, once with HSE06 and twice with dielectric-dependent PBE0, 6 runs (117 atoms): 115 to 319 s each on 16 vCPUs (AMD EPYC).", "melt and quench of the insulator on the channel with PET-MAD, 10 runs (247 atoms): 644 to 1,574 s each on 16 vCPUs (AMD EPYC, Intel Xeon).", "r²SCAN relaxation of the stack in our DFT code, 10 runs (247 atoms): 149 to 341 s each on 16 vCPUs (AMD EPYC, Intel Xeon)."]}